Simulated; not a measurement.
{"formula": "Sb2TeSe2", "space_group": "R3m", "property": "point defect", "of": {"defect": "Se on Te's site"}, "method": {"name": "HSE06 supercell at one k-point, with the atoms held where r²SCAN+rVV10 left them after a search in PBEsol, and corrected for its size", "program": "VASP 6.6.1, with our DFT code for the band gap and the permittivities, and pydefect 0.10.1 for the correction", "known_error": "This sort of defect wasn't checked systematically, but donors' levels deeper than 0.1 eV were 0.3 eV from measured ones on average, and anion vacancies' 0.5 eV."}, "notes": ["Charges from +2 to −2 were calculated, in a supercell of 50 atoms whose images lie 10.9 Å apart. There, at one mean-value k-point, away from Γ, VASP relaxed 13 defect structures with PBEsol, and then, with r²SCAN+rVV10, the best at each charge that the defect held. A relaxation stops, often at its first step in the second functional, once it is predicted to gain under 4 meV more in the first or 8 meV in the second, and that gain is counted. One that runs out of steps may have up to 50 meV left. The size correction (after Kumagai and Oba) uses a static permittivity of 21 to 189 by axis.", "An electron that might trap itself beside it wasn't sought. Only the nearest neighbours are listed, so longer bonds may be left out.", "The remaining notes are on the crystal's structure and ground state.", "The ground state's two gaps alone don't show whether spin–orbit coupling has inverted the bands.", "Without spin–orbit coupling, a narrow gap in r²SCAN+rVV10 of a compound of Sb, Te, Hg or Tl can be too wide as well as too narrow.", "With spin–orbit coupling a gap in r²SCAN+rVV10 is usually too narrow, unless the bands are inverted, so it needn't be nearer the real one than the gap without."], "caution": "The crystal's structure or ground state is in some doubt; see the notes after the results.", "values": {"host_band_gap_eV": 0.64, "stable_charges": [0], "transition_levels": []}, "structure": {"cell": {"a": 4.116, "c": 29.679}, "sites": [["Sb", "3a", 0, 0, 0], ["Sb", "3a", 0, 0, 0.2097], ["Te", "3a", 0, 0, 0.3928], ["Se", "3a", 0, 0, 0.6041], ["Se", "3a", 0, 0, 0.8258]], "relaxed_in": "r²SCAN+rVV10", "starting_structure": "a calculated one from the Materials Project"}, "ground_state": {"method": "r²SCAN+rVV10", "program": "our DFT code", "energy_above_hull_meV_per_atom": 9, "magnetic_order": "none"}, "notes_on_the_results": {"notes": ["VASP then ran HSE06 on one of the defect's structures and on the perfect cell, with the atoms held. Those are the states that were stable in r²SCAN or might become so, and the hybrid hasn't tested any other charge. The valence-band top is the perfect cell's highest level, moved by r²SCAN's step from its k-point to the true top, and the gap of 0.6 eV is HSE06's by our DFT code. These values leave out spin–orbit coupling, which narrows the ground state's gap by 0.33 eV.", "The defect is neutral at every Fermi level, with no level found in the gap. No positive state was found to be stable in the gap. No negative state was found to be stable in the gap.", "Counting from the valence-band top, the study from r²SCAN+rVV10's energies, in the same gap, has no level in the gap.", "At a charge of 0, it has 3 Sb at 2.78 Å, where Te had 3 Sb at 2.96 Å, and lies 0.3 Å off the site.", "The remaining notes are on the crystal's structure and ground state.", "Learned potentials relaxed some other structures of this formula and put them higher, and DFT didn't calculate them, so one may still be lower."]}, "run_times": {"this_property": ["Our DFT code, r²SCAN single point, 2 runs (5 atoms): 7 s (100 k-points) and 10 s (338 k-points) on 4 vCPUs (AMD EPYC).", "Our DFT code, r²SCAN single point with band energies, 4 runs (5 atoms): from 7 s (144 k-points, bands at 4 k-points) to 17 s (200 k-points, bands at 104 k-points) on 4 vCPUs (AMD EPYC), summing to 45 s.", "Our DFT code, HSE06 single point with band energies (5 atoms, 121 k-points, bands at 8 k-points): 1.9 min on 16 vCPUs (AMD EPYC).", "Our DFT code, r²SCAN DFPT Γ-point phonons, permittivity and Born charges with their ground state (5 atoms, 338 k-points, 3,267-point k-mesh for the density and further k-points of its own for the field's response): 74 s on 16 vCPUs (AMD EPYC).", "pydefect, finite-size charge corrections, 12 runs: 2 to 5 s each on 4 vCPUs, summing to 35 s.", "Its runs, timed or not, include those on the perfect crystal, and the semilocal search for the defect's structures."]}}